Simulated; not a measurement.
{"formula": "KPuO2", "space_group": "R-3m", "property": "relaxed structure and formation energy", "method": {"name": "r²SCAN", "program": "dft", "known_error": "On compounds of Pa to Cm in our tests, with or without rVV10, it missed over 50 measured formation enthalpies by 0.07 to 0.08 eV per atom and 147 volumes by 2.2% on average."}, "notes": ["A learned potential took the relaxation's first steps, and DFT finished it. No distortion of lower symmetry was looked for, except any that an order of spins or orbitals brings, so the crystal may be unstable against one.", "The values with spin–orbit coupling rest on a further run, with no atom moved and the spins started along c. All the others leave it out. With Pa to Cm we haven't tested the coupling's effect on the formation energy against measurement, and it can differ much between functionals and between programs.", "The hull is built from a list of measured and predicted phases of these elements, in the same method. Most of those were relaxed by a learned potential and then loosely by DFT, which in a few left the potential's cell as it was.", "In our tests the cohesive energies of Th to Cm missed by up to 1 eV per atom.", "The density takes Pu's mass number as 244.", "The formation energy is relative to bcc K, distorted δ-Pu (not its usual form, antiferromagnetic in r²SCAN, unlike the real metal) and O₂ molecules.", "Our list of phases has no other structure of this formula, so none was compared.", "A partly filled 5f shell has several states in r²SCAN, and a calculation can end in one that is up to 0.1 eV per atom above the lowest, with another gap and another ranking of the magnetic orders.", "The moments on plutonium are the spins alone, without the orbital moment, which opposes the spin and is usually as large or larger. The real moments on plutonium, and their order, may be quite different, or they may vanish. With five 5f electrons plutonium's real moment is about 1 μB at most, and with six it is zero, so a larger spin here doesn't mean a larger real moment.", "Plutonium has no stable isotope, so this crystal is radioactive.", "r²SCAN can choose the wrong magnetic order, or give one to a crystal that really has none."], "caution": "Some of these results are doubtful; see the notes after them.", "structure": {"cell": {"a": 3.6, "c": 18.582}, "sites": [["K", "3a", 0, 0, 0], ["Pu", "3b", 0, 0, 0.5], ["O", "6c", 0, 0, 0.2302]], "relaxed_in": "r²SCAN", "before_relaxation": {"source": "a calculated one from the Alexandria database", "space_group": "R-3m", "cell": {"a": 3.572, "c": 18.799}, "sites": [["K", "3a", 0, 0, 0], ["Pu", "3b", 0, 0, 0.5], ["O", "6c", 0, 0, 0.229]]}}, "values": {"formation_energy_eV_per_atom": -2.72, "energy_above_hull_meV_per_atom": 0, "cohesive_energy_eV_per_atom": 5.16, "band_gap_eV": 0.37, "gap_is_direct": false, "least_direct_gap_eV": 0.58, "density_g_per_cm3": 7.53, "volume_Å3_per_atom": 17.38, "magnetic_order": "ferromagnetic", "kind_of_order_is_decided_in_this_method": false, "net_moment_μB_per_formula_unit": 5.0, "formation_energy_with_spin_orbit_eV_per_atom": -2.704, "band_gap_with_spin_orbit_eV": 0.37, "dimensions_of_bonding": 3, "is_polar": false, "nearest_neighbours_Å": {"Pu–O": 2.39, "K–O": 2.83}, "neighbours": {"K": "6 O at 2.83 Å [KO₆ octahedron, angles 79 to 101°]", "Pu": "6 O at 2.39 Å [PuO₆ octahedron, angles 82 to 98°]", "O": "3 Pu at 2.39 Å and 3 K at 2.83 Å"}, "shortest_distances_of_other_pairs_Å": {"K–K": 3.6, "Pu–Pu": 3.6, "K–Pu": 3.73}, "lowest_mixture_of_other_formulas": [{"formula": "Pu5O9", "space_group": "P-1", "share_of_atoms": 0.583, "formation_energy_eV_per_atom": -3.558, "structure_is_by_analogy": true}, {"formula": "K2PuO3", "space_group": "C2/c", "share_of_atoms": 0.25, "formation_energy_eV_per_atom": -2.559, "structure_is_by_analogy": true}, {"formula": "K", "share_of_atoms": 0.167}], "energy_above_that_mixture_meV_per_atom": -5}, "notes_on_the_results": {"notes": ["Through its 6 O, Pu shares edges with 6 Pu. That count leaves out K.", "The relaxed crystal is itself among the listed phases, one from Alexandria.", "The magnetic order is undecided, since the lowest states are too close to rank with confidence.", "A distortion to a lower symmetry strains the crystal by up to 0.9%, which is averaged out in the structure that is given. Before that averaging, Pu has 6 O (4 at 2.38 and 2 at 2.42 Å).", "The band gap is indirect, from Γ to a point near k = (0.34, 0.34, 0). Both edges of the gap belong to the majority spin. The least direct gap within one spin lies at Γ. r²SCAN puts the filled 5f levels of plutonium too high and the empty ones too low, so the real gap may be much wider than r²SCAN's, as it was by 1.5 to 2 eV in our tests of three dioxides. Here k is in the reciprocal axes of the conventional cell.", "Spin–orbit coupling changes the gap by at most a third, and on average narrows the direct gaps by under a third of the least one, so the bands are taken not to be inverted by it."]}, "run_times": {"relaxation_and_ground_state": ["The learned potential PET-OMat, first guess at the structure, which DFT may not use (4 atoms): 13 s on 4 vCPUs (AMD EPYC).", "r²SCAN single point, 18 runs (spin-polarised): from 13 s (4 atoms, 256 k-points, light settings) to 5.7 min (8 atoms, 128 k-points, light settings) on 4 vCPUs (Intel Xeon), summing to 22 min.", "r²SCAN single point, 9 runs (spin-polarised): from 26 s (16 atoms, 128 k-points, light settings) to 13 min (16 atoms, 400 k-points) on 16 vCPUs (Intel Xeon), summing to 23 min.", "r²SCAN relaxation, 2 runs (4 atoms, spin-polarised): 1.7 min (578 k-points, 5 steps) and 4.4 min (256 k-points, 11 steps) on 4 vCPUs (Intel Xeon).", "r²SCAN relaxation, 5 runs (spin-polarised): from 62 s (8 atoms, 128 k-points, 6 steps) to 17 min (16 atoms, 72 k-points, 7 steps) on 16 vCPUs (Intel Xeon), summing to 23 min.", "r²SCAN relaxation, with its SCF unconverged (16 atoms, 72 k-points, spin-polarised, 2 steps): 3.4 min on 16 vCPUs (Intel Xeon).", "r²SCAN single point with band energies (4 atoms, 576 k-points, bands at 459 k-points, spin-polarised): 30 s on 16 vCPUs (Intel Xeon).", "r²SCAN single point with band energies, 2 runs (4 atoms, spin-polarised): 44 s (192 k-points, bands at 16 k-points) and 1.7 min (576 k-points, bands at 36 k-points) on 4 vCPUs (Intel Xeon).", "r²SCAN+SOC single point with band energies (4 atoms, 192 k-points, bands at 16 k-points): 3.9 min on 4 vCPUs (Intel Xeon).", "r²SCAN+SOC single point with band energies (4 atoms, 192 k-points, with a search for the band edges over many further k-points): 1.7 min on 16 vCPUs (Intel Xeon).", "Together these used 16 vCPU-hours."]}}